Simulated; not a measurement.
{"formula": "LaBi3Ni4O12", "space_group": "P1", "property": "relaxed structure and formation energy", "method": {"name": "r²SCAN+U (U = 2.4 eV on Ni)", "program": "dft", "known_error": "On oxides and halides with a U in our tests, it missed measured formation enthalpies by 0.03 eV per atom and volumes by 1% on average. Its competing phases and elements may have used any of our builds. Put on one zero, their energies agreed within 0.13 meV per atom in nine of ten, but about one magnetic run in fifty ended in another state."}, "notes": ["The values with spin–orbit coupling rest on a further run, with no atom moved and the spins started along c. All the others leave it out. In our tests on four compounds of Pb, formation energies lay 0.12 eV per atom below measured enthalpies on average without the coupling, and 0.03 below with it.", "The hull is built from a list of measured and predicted phases of these elements, in the same method. Most of those were relaxed by a learned potential and then loosely by DFT, which in a few left the potential's cell as it was.", "The energies of the metals with a U, and of O₂, F₂ and Cl₂, each have a shift that is fitted to measured formation enthalpies.", "A label such as Bi1 counts that element's sites, in the structure's order.", "In our tests on oxides of divalent Mn or Ni, the gap in r²SCAN with a U was mostly too narrow, by up to 1.8 eV.", "r²SCAN+U can choose the wrong magnetic order, or give one to a crystal that really has none."], "values": {"formation_energy_eV_per_atom": -1.499, "energy_above_hull_meV_per_atom": 36, "band_gap_eV": 0.94, "gap_is_direct": false, "least_direct_gap_eV": 1.01, "density_g_per_cm3": 8.38, "volume_Å3_per_atom": 11.81, "magnetic_order": "ferrimagnetic", "kind_of_order_is_decided_in_this_method": true, "net_moment_μB_per_formula_unit": 0.0, "formation_energy_with_spin_orbit_eV_per_atom": -1.429, "band_gap_with_spin_orbit_eV": 0.94, "dimensions_of_bonding": 3, "is_polar": true, "nearest_neighbours_Å": {"Ni–O": 2.0, "Bi–O": 2.09, "La–O": 2.28}, "neighbours": {"La": "8 O at 2.28 to 2.94 Å [1 more O at 3.17 Å]", "Bi1": "7 O (6 at 2.21 to 2.51 and 1 at 2.86 Å) [1 more O at 3.04 Å]", "Bi2": "8 O (5 at 2.11 to 2.23 and 3 at 2.52 to 2.90 Å) [1 more O at 3.38 Å]", "Bi3": "6 O at 2.09 to 2.34 Å", "Ni1, Ni2 and Ni4": "6 O at 2.00 to 2.13 Å [NiO₆ octahedron, angles 78 to 101°]", "Ni3": "6 O at 2.02 to 2.27 Å [NiO₆ octahedron, uneven bonds, angles 84 to 99°]", "O1, O6, O10 and O11": "1 Bi at 2.09 to 2.26 Å, 2 Ni at 2.00 to 2.13 Å and 1 La at 2.28 to 2.47 Å", "O2 and O9": "2 Ni at 2.05 to 2.07 Å, 2 Bi (1 at 2.15 to 2.21 and 1 at 2.52 to 2.72 Å) and 1 La at 2.56 to 2.75 Å", "O3": "2 Ni at 2.03 and 2.06 Å, 2 Bi at 2.23 and 2.49 Å and 1 La at 2.94 Å", "O4 and O12": "2 Ni at 2.07 to 2.13 Å and 2 Bi (1 at 2.11 and 1 at 2.48 to 2.51 Å)", "O5": "2 Ni at 2.08 and 2.09 Å and 3 Bi (1 at 2.21, 1 at 2.34 and 1 at 2.86 Å)", "O7": "2 Ni at 2.03 and 2.07 Å and 2 Bi at 2.14 and 2.27 Å", "O8": "2 Ni at 2.05 and 2.27 Å, 2 Bi at 2.13 and 2.90 Å and 1 La at 2.69 Å"}, "shortest_distances_of_other_pairs_Å": {"Bi–Ni": 2.96, "La–Ni": 3.15, "Bi–Bi": 3.68, "La–Bi": 3.76, "Ni–Ni": 3.82}, "lowest_mixture_of_other_formulas": [{"formula": "Ni7O8", "space_group": "Fm-3m", "share_of_atoms": 0.375, "formation_energy_eV_per_atom": -1.166, "structure_is_from": "our own calculations"}, {"formula": "LaBiO4", "space_group": "P2_1/c", "share_of_atoms": 0.3, "formation_energy_eV_per_atom": -2.272, "structure_is_from": "our own calculations"}, {"formula": "Bi4O7", "space_group": "P-1", "share_of_atoms": 0.275, "formation_energy_eV_per_atom": -1.291, "structure_is_from": "the Materials Project"}, {"formula": "NiO", "space_group": "Fm-3m", "share_of_atoms": 0.05, "formation_energy_eV_per_atom": -1.234, "structure_is_from": "the Materials Project"}], "energy_above_that_mixture_meV_per_atom": 36}, "structure": {"cell": {"a": 5.378, "b": 5.646, "c": 7.785, "alpha": 91.7, "beta": 90.21, "gamma": 90.4}, "sites": [["La", "1a", 0.0048, -0.0038, -0.0022], ["Bi", "1a", 0.0214, 0.1122, 0.4763], ["Bi", "1a", 0.4842, 0.6263, 0.4996], ["Bi", "1a", 0.5298, 0.4982, 0.959], ["Ni", "1a", 0.0098, 0.5466, 0.2459], ["Ni", "1a", 0.0154, 0.5573, 0.7394], ["Ni", "1a", 0.5161, 0.0576, 0.2469], ["Ni", "1a", 0.5224, 0.0596, 0.7411], ["O", "1a", 0.1556, 0.5835, 0.9937], ["O", "1a", 0.2071, 0.8526, 0.3026], ["O", "1a", 0.2324, 0.8354, 0.6728], ["O", "1a", 0.3235, 0.3702, 0.3286], ["O", "1a", 0.3511, 0.3811, 0.6958], ["O", "1a", 0.4337, 0.1342, 0], ["O", "1a", 0.6216, 0.9824, 0.4897], ["O", "1a", 0.6919, 0.7078, 0.1632], ["O", "1a", 0.7074, 0.756, 0.8021], ["O", "1a", 0.8093, 0.2847, 0.8188], ["O", "1a", 0.8511, 0.216, 0.224], ["O", "1a", 0.8623, 0.5294, 0.4949]], "relaxed_in": "r²SCAN+U (U = 2.4 eV on Ni)", "before_relaxation": {"source": "a calculated one from the Materials Project", "space_group": "P1", "cell": {"a": 5.459, "b": 5.712, "c": 7.896, "alpha": 92.19, "beta": 90.8, "gamma": 91.27}, "sites": [["La", "1a", 0, 0, 0], ["Bi", "1a", 0.0256, 0.1173, 0.4696], ["Bi", "1a", 0.5001, 0.6216, 0.5178], ["Bi", "1a", 0.5278, 0.4971, 0.9632], ["Ni", "1a", 0.0131, 0.5563, 0.2459], ["Ni", "1a", 0.017, 0.5565, 0.7423], ["Ni", "1a", 0.5161, 0.0582, 0.2463], ["Ni", "1a", 0.5201, 0.0602, 0.7423], ["O", "1a", 0.1583, 0.5925, 0.9933], ["O", "1a", 0.1934, 0.8772, 0.2862], ["O", "1a", 0.2313, 0.8348, 0.6662], ["O", "1a", 0.3269, 0.3842, 0.3334], ["O", "1a", 0.3474, 0.3745, 0.7011], ["O", "1a", 0.4253, 0.1333, 0.0012], ["O", "1a", 0.6242, 0.982, 0.4881], ["O", "1a", 0.6983, 0.7171, 0.1596], ["O", "1a", 0.7008, 0.7531, 0.7965], ["O", "1a", 0.8065, 0.2847, 0.8249], ["O", "1a", 0.8484, 0.2235, 0.2218], ["O", "1a", 0.8701, 0.5238, 0.498]]}}, "notes_on_the_results": {"notes": ["DFT reaches this structure both by itself and after a learned potential has taken the relaxation's first steps. No distortion of lower symmetry was looked for, except any that an order of spins or orbitals brings, so the crystal may be unstable against one.", "Through its 8 O, La shares faces with 2 Ni, edges with 2 Bi and 4 Ni, and corners with 8 Bi and 2 Ni. Through its 7 O, Bi1 shares a face with 1 Ni, edges with 1 La, 2 Bi and 4 Ni, and corners with 1 La, 3 Bi and 3 Ni. Through its 8 O, Bi2 shares faces with 2 Ni, edges with 3 Bi and 4 Ni, and corners with 4 La, 3 Bi and 2 Ni. Through its 6 O, Bi3 shares a face with 1 Ni, edges with 1 La, 1 Bi and 2 Ni, and corners with 3 La, 2 Bi (Bi–O–Bi 115 to 155°) and 5 Ni. Through its 6 O, each Ni shares faces with 0 to 1 La and 0 to 2 Bi, edges with 0 to 2 La and 1 to 5 Bi, and corners with 0 to 1 La, 1 to 3 Bi and 6 Ni (Ni–O–Ni 131 to 147°).", "The formation energy is relative to double hcp La, rhombohedral Bi, Ni's fitted energy and O₂'s fitted energy.", "Another structure of this formula, one from the Materials Project in space group P1 too but with its atoms arranged differently, lies 30 meV per atom above the crystal.", "Its opposed Ni moments are equal, as in an antiferromagnet, and it counts as ferrimagnetic only because no symmetry relates their sites.", "Occupations of the d shells' natural orbitals, out of 1 for each spin, with U = 2.4 eV on Ni: Ni1, majority 1.00 × 2, 0.99 × 2, 0.98 and minority 0.99 × 2, 0.98, 0.17, 0.15; Ni2, majority 1.00, 0.99 × 3, 0.98 and minority 1.00, 0.98 × 2, 0.18, 0.16; Ni3, majority 1.00 × 2, 0.99 × 3 and minority 0.99 × 3, 0.18, 0.14; Ni4, majority 1.00 × 2, 0.99 × 3 and minority 0.99 × 2, 0.98, 0.18, 0.16.", "The band gap is indirect, from a point near k = (−0.36, 0.48, 0.37) to a point near k = (0.23, 0, 0.04). Both edges of the gap belong to the spin of the positive moments. The least direct gap within one spin lies at a point near k = (0.42, 0.04, −0.26). Here k is in the reciprocal axes of the conventional cell."]}, "run_times": {"relaxation_and_ground_state": ["The learned potential PET-OMat, first guess at the structure, which DFT may not use (20 atoms): 14 s on 4 vCPUs (AMD EPYC).", "r²SCAN+U single point, 44 runs: from 10 s (20 atoms, 36 k-points, spin-polarised) to 62 s (20 atoms, 168 k-points, spin-polarised) on 16 vCPUs (AMD EPYC), summing to 25 min.", "r²SCAN+U single point, 3 runs (20 atoms, spin-polarised): from 45 s (36 k-points) to 7.7 min (192 k-points) on 4 vCPUs (Intel Xeon), summing to 16 min.", "r²SCAN+U search for the lowest filling of the orbitals, 2 runs (20 atoms, 12 k-points, spin-polarised, light settings): 3.9 to 6.1 min each on 4 vCPUs (Intel Xeon).", "r²SCAN+U relaxation (20 atoms, 80 k-points, spin-polarised, 8 steps): 7 s on one H100 GPU.", "r²SCAN+U relaxation (20 atoms, 36 k-points, spin-polarised, 8 steps): 2.5 min on 4 vCPUs (Intel Xeon Platinum 8488C).", "r²SCAN+U relaxation, 2 runs (20 atoms, spin-polarised): 43 s (36 k-points, 7 steps) and 44 s (80 k-points, 2 steps) on 16 vCPUs (AMD EPYC).", "r²SCAN+U single point with band energies, 3 runs (20 atoms, spin-polarised): from 33 s (60 k-points, bands at 20 k-points) to 2.3 min (168 k-points, bands at 277 k-points) on 16 vCPUs (AMD EPYC), summing to 3.9 min.", "r²SCAN+U+SOC single point with band energies (20 atoms, 60 k-points, bands at 20 k-points): 6.1 min on 16 vCPUs (AMD EPYC).", "Together these used 12 vCPU-hours and 7 s of an H100."]}}